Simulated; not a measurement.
{"formula": "Tl2Co(H2P2O7)2·2H2O", "space_group": "P-1", "property": "magnetic ground state among collinear orders", "method": {"name": "r²SCAN+U (U = 2.3 eV on Co)", "program": "dft", "known_error": "On oxides and halides with a U in our tests, it told rightly whether a magnet has a net moment or is an antiferromagnet in 158 of 184, missed measured ordered moments by 0.3 μB on average, and gave an order to 10 of 11 that really have none. Its competing phases and elements may have used one too. Put on one zero, their energies agreed within 0.13 meV per atom in nine of ten, but about one magnetic run in fifty ended in another state."}, "notes": ["The moments are spins alone, and a site's is that within a sphere whose radius is about 0.4 of its atom's shortest bond.", "The values with spin–orbit coupling rest on a further run, with no atom moved and the spins started along c. All the others leave it out.", "In our tests on oxides, the gap in r²SCAN with a U missed measured ones by 0.5 eV on average, and was about as often too wide as too narrow."], "caution": "Some of these results are doubtful; see the notes after them.", "values": {"magnetic_order": "ferromagnetic", "kind_of_order_is_decided_in_this_method": false, "net_moment_μB_per_formula_unit": 3.0, "magnetisation_T": 0.094, "site_moments_μB": {"Co": 2.66}, "with_spin_orbit": {"sizes_of_spin_moments_μB": {"Co": 2.65}, "net_spin_moment_μB_per_formula_unit": 3.0}, "without_it_on_the_same_k_points": {"sizes_of_spin_moments_μB": {"Co": 2.66}, "net_spin_moment_μB_per_formula_unit": 3.0}, "list_of_orders": [{"order": "spins opposed in all of the Co–Co pairs at 6.94 Å, all at 7.43 Å and all at 7.66 Å", "energy_meV_per_magnetic_atom": -0.1}, {"order": "spins opposed in none of the Co–Co pairs at 6.94 Å, all at 7.43 Å and all at 7.66 Å", "energy_meV_per_magnetic_atom": -0.1}, {"order": "spins opposed in all of the Co–Co pairs at 6.94 Å, none at 7.43 Å and all at 7.66 Å", "energy_meV_per_magnetic_atom": -0.1}, {"order": "spins opposed in none of the Co–Co pairs at 6.94 Å, none at 7.43 Å and all at 7.66 Å", "energy_meV_per_magnetic_atom": -0.1}, {"order": "parallel spins", "energy_meV_per_magnetic_atom": 0}]}, "structure": {"cell": {"a": 6.944, "b": 7.432, "c": 7.662, "alpha": 80.66, "beta": 72.16, "gamma": 84.79}, "sites": [["Tl", "2i", 0.3929, 0.7733, 0.1981], ["Co", "1a", 0, 0, 0], ["H", "2i", 0.1226, 0.1844, 0.6484], ["H", "2i", 0.1103, 0.3205, 0.7906], ["H", "2i", 0.2359, 0.4568, 0.0374], ["H", "2i", 0.4381, 0.234, 0.4196], ["P", "2i", 0.1634, 0.228, 0.2615], ["P", "2i", 0.2511, 0.6929, 0.7448], ["O", "2i", 0.0516, 0.2113, 0.7742], ["O", "2i", 0.0753, 0.738, 0.6444], ["O", "2i", 0.194, 0.1054, 0.1158], ["O", "2i", 0.2475, 0.1573, 0.4193], ["O", "2i", 0.2505, 0.4192, 0.1682], ["O", "2i", 0.226, 0.4991, 0.8429], ["O", "2i", 0.2451, 0.8347, 0.866], ["O", "2i", 0.4395, 0.7063, 0.5701]], "relaxed_in": "r²SCAN+U (U = 2.3 eV on Co)", "starting_structure": "a calculated one from the Materials Project"}, "ground_state": {"method": "r²SCAN+U", "program": "dft", "energy_above_hull_meV_per_atom": 0}, "notes_on_the_results": {"notes": ["By their coarse meshes of k-points, the list's energies can be several meV off.", "The lowest orders that were compared lie within 1 meV per magnetic atom of each other, so in this method the crystal would order only below about 10 K, if at all, unless other pairs of spins couple more strongly.", "The magnetic order is undecided, since the lowest states are too close to rank with confidence. One of them has opposed spins and no net moment, and the values are for another.", "No state is clearly lower than this one, of those found from nine collinear starts. The list's distances and energies, per Co, are from rougher runs with fewer k-points, on the structure relaxed from parallel spins. With the full k-points, and relaxed only where that promised a gain, the best other state lies 0.1 meV per Co lower. That is so slight that parallel spins are shown by convention. The list leaves out further states, from 0.0 up.", "The electrons with a U may settle in several states, and this is the lowest that a search found in this cell."]}}